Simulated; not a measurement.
{"material": "amorphous SiO₂/largely crystalline HfO₂ with an oxide layer of 75% Sr and 25% Pr", "family": "dipole layers between amorphous silica and largely crystalline hafnia", "design": {"dopant": "Sr", "codopant": "Pr", "share": 25}, "added_cations_1e14_per_cm2": {"Pr": 1.81, "Sr": 5.44}, "method": "Learned potentials made this structure. NEP89 quenched the two films, and PET-MAD relaxed them, and then, with every mass set to 25 u, melted the middle of the stack at 5000 K, held it at 3200 K for 4.5 ps, cooled it to 1400 K in 9 ps and then to 100 K, and relaxed it. r²SCAN in our DFT code at 500 eV (PAW, Γ point, dipole correction) then relaxed it for up to 12 steps, towards 0.12 eV/Å. Atoms tagged 0 stayed where the potentials put them, and those tagged 2 moved as one body. The undoped stacks' and crystalline oxides' values were calculated beforehand in our DFT code, with the same PAW files. A threshold shift is the vacuum step of a blank, which is the same stack with a layer of HfO₂, less this stack's. The learned potential is poor for open 4f shells, so it melted La in place of Pr, and only the DFT relaxation tells the two apart. There Pr is trivalent, with its 4f electrons held in the core, so their levels are left out of the gap.", "check_against_measurements": "This method missed its check: for six elements, differences between mean shifts were 0.32 V off, where 0.25 was allowed and predicting no change gives 0.44. That supports a large change's direction, and not its size. The other quantities are unchecked. No measured shift was compared for Pr. Measured with Sr alone, in other stacks: the most negative of five caps of unknown dose (Kirsch et al., Applied Physics Letters, 2008), whose shifts were 0.25 to 0.6 V in size (Sivasubramani et al., VLSI Symposium 2007).", "limits": "There is no silicon channel, gate metal or fixed charge, and the layer was put at the interface by hand. The potentials have no explicit long-range electrostatics. PET-MAD's energies favour large dipoles more than r²SCAN's do, so it probably exaggerates differences between layers. The slab's free faces can set its gap. The melt's height is fixed by an assumed volume for each oxide, which the added thickness mostly repeats.", "note": "This is one small glass. Its step scatters from glass to glass by 0.6 to 1.2 V, depending on the layer, so only the mean of many is a prediction. A state's shares are as our DFT code divides it among the atoms, and another division would give other shares.", "caution": "Some of these results are doubtful; see the notes after them.", "zero_of_the_shifts": "The blank only adds HfO₂ to HfO₂, which should shift nothing, yet its vacuum step lies 0.26 ± 0.05 V from that of the stack with no layer, for an unknown cause. So the zero of these shifts is unsure by about that much, and those from the blank were mostly more negative than the measured ones.", "threshold_shift_of_all_cells_V": {"mean": -0.888, "standard_error": 0.077, "cells": 127, "mean_from_the_stack_with_no_layer": -0.621}, "r2SCAN": {"vacuum_step_hafnia_less_silica_eV": 0.196, "slab_gap_eV": 3.94, "highest_filled_state_shares": {"O": 0.95, "Si": 0.0, "Hf": 0.04, "Pr": 0.0, "Sr": 0.01}, "lowest_empty_state_shares": {"O": 0.72, "Si": 0.15, "Hf": 0.02, "Pr": 0.04, "Sr": 0.08}, "threshold_shift_V": -1.973, "largest_force_left_eV_per_angstrom": 0.073, "dopants": {"Pr": {"effective_coordination_number": 4.8, "oxygen_bond_angstrom": 2.361, "share_of_its_oxygens_on_Si": 0.89, "share_of_its_oxygens_on_Hf": 0.44}, "Sr": {"effective_coordination_number": 5.64, "oxygen_bond_angstrom": 2.586, "share_of_its_oxygens_on_Si": 0.62, "share_of_its_oxygens_on_Hf": 0.66}}, "Si_O_Si_bridges": 38, "oxygens_on_one_Si": 20, "O_O_bonds": 0}, "structure_from_the_learned_potentials": {"cell_angstrom": [10.5, 10.5, 30.0], "elements": "O O Si O Si Si Si O O O O Si O O O O O O O Si O Si O Si O Si Si O O Si O Si O O O O O Si O O Si O Si Si O O Si O O O O Si Si O O O Si O Si O O O O O O O O Si O Si Si O O O O O Hf O O Hf Hf Hf O O Hf O O O O O Hf O O Hf Hf Hf Hf O O O O O Hf O Hf O O O Hf O O O O O O O Hf Hf Hf Hf Hf O Hf Hf O O O O O O Hf O O Hf O O O Hf O O Hf O O O O O O Pr Sr Sr Pr Sr O O Sr O O Sr O Sr O", "tags": "10101110010010010110101010010010010000111011101000000100111001110110001011212111111121122221121212111121122121122222111111212111111121111221111111111111111111111", "positions_angstrom": [[3.117, 0.868, 12.755], [4.858, 1.587, 7.831], [4.794, 6.647, 9.743], [4.294, 5.002, 6.909], [0.459, 4.415, 11.782], [3.437, 0.622, 14.381], [1.881, 6.527, 13.318], [9.667, 4.363, 6.314], [8.791, 8.791, 8.457], [1.946, 3.882, 11.38], [9.619, 6.216, 7.977], [8.195, 3.984, 6.934], [3.936, 5.486, 10.467], [8.882, 0.385, 5.362], [7.023, 5.058, 6.578], [7.727, 4.842, 11.028], [2.601, 3.229, 6.098], [2.076, 0.942, 15.194], [8.52, 2.371, 10.878], [2.325, 1.642, 6.199], [9.112, 8.655, 14.884], [7.65, 1.052, 6.208], [3.492, 1.304, 10.215], [9.894, 7.629, 8.713], [5.535, 0.945, 11.832], [5.708, 5.776, 7.166], [1.197, 8.036, 6.438], [0.253, 4.263, 16.436], [0.794, 8.129, 8.035], [0.125, 5.529, 6.883], [5.498, 7.569, 10.839], [8.999, 10.402, 8.463], [2.305, 1.253, 7.802], [7.872, 0.014, 11.936], [0.942, 1.291, 5.456], [7.701, 0.554, 7.76], [5.988, 5.991, 8.754], [3.509, 1.893, 8.708], [9.509, 0.218, 9.942], [10.338, 0.69, 12.325], [3.381, 4.55, 11.676], [0.524, 9.231, 5.585], [6.679, 0.564, 12.931], [4.108, 1.643, 11.708], [1.602, 6.383, 14.871], [8.339, 3.732, 8.531], [9.833, 3.014, 16.838], [3.242, 3.494, 8.718], [4.696, 9.592, 7.274], [5.389, 7.23, 6.504], [7.774, 2.646, 6.155], [4.857, 0.524, 6.573], [4.173, 8.086, 7.182], [7.531, 7.157, 13.094], [3.883, 7.493, 8.676], [3.593, 0.827, 5.59], [8.647, 3.829, 10.15], [2.339, 7.949, 12.714], [7.961, 7.604, 14.618], [1.544, 5.079, 7.543], [6.196, 0.616, 5.675], [10.165, 3.616, 12.904], [4.329, 3.245, 11.908], [10.032, 7.611, 10.3], [0.556, 6.672, 5.817], [10.173, 4.373, 10.339], [0.676, 5.94, 12.347], [10.387, 0.167, 5.942], [2.803, 8.039, 6.321], [2.924, 4.26, 7.313], [9.101, 0.925, 11.36], [10.269, 0.291, 7.553], [7.603, 6.076, 20.301], [8.367, 0.944, 21.8], [6.073, 4.449, 22.814], [1.641, 9.694, 18.171], [1.798, 6.195, 23.791], [5.351, 8.496, 17.796], [5.032, 2.701, 21.379], [4.328, 6.756, 18.457], [6.537, 5.989, 16.593], [4.904, 10.008, 19.204], [6.895, 0.483, 16.439], [8.459, 7.995, 21.804], [9.483, 0.946, 23.568], [9.715, 9.331, 19.374], [3.884, 9.6, 14.74], [6.071, 0.948, 22.821], [8.269, 2.696, 23.915], [3.128, 7.947, 23.752], [6.961, 6.201, 22.196], [7.883, 7.097, 17.741], [5.275, 2.93, 17.277], [1.798, 9.692, 23.794], [4.063, 7.957, 21.91], [6.962, 2.698, 22.196], [2.141, 0.825, 17.22], [8.267, 6.191, 23.911], [2.379, 6.201, 18.326], [9.974, 6.27, 19.218], [6.476, 7.792, 15.388], [0.556, 4.206, 20.277], [9.485, 4.447, 23.556], [5.767, 5.305, 18.473], [6.341, 2.329, 15.753], [3.124, 0.944, 23.742], [0.047, 2.689, 22.852], [2.335, 2.622, 18.018], [6.962, 9.698, 22.199], [8.585, 4.34, 21.838], [2.576, 6.086, 21.857], [8.267, 9.692, 23.922], [0.046, 6.194, 22.855], [0.045, 9.692, 22.864], [6.071, 7.948, 22.823], [0.758, 4.442, 24.628], [4.094, 4.486, 21.952], [4.033, 0.966, 21.97], [5.512, 9.639, 16.041], [8.965, 4.567, 19.854], [5.396, 3.214, 19.204], [8.567, 2.792, 15.773], [9.483, 7.947, 23.564], [1.364, 6.127, 20.053], [3.126, 4.448, 23.74], [6.945, 9.276, 20.007], [6.295, 9.857, 13.897], [2.511, 9.738, 21.927], [1.017, 7.884, 20.702], [3.782, 8.173, 19.864], [8.379, 7.861, 19.539], [4.978, 9.753, 21.424], [0.758, 0.947, 24.638], [1.863, 2.643, 19.965], [0.515, 1.218, 20.092], [7.224, 3.288, 20.126], [3.259, 0.817, 19.993], [1.797, 2.694, 23.789], [0.757, 7.941, 24.636], [5.898, 1.199, 19.3], [1.107, 9.752, 20.059], [5.024, 6.216, 21.33], [2.594, 2.69, 21.928], [6.393, 4.38, 15.313], [4.532, 6.352, 16.489], [9.116, 3.284, 18.302], [3.592, 4.154, 19.933], [7.807, 7.147, 10.926], [8.476, 0.945, 19.236], [2.694, 4.569, 16.273], [8.167, 4.274, 13.709], [1.218, 9.459, 11.301], [0.045, 1.517, 16.901], [7.237, 1.877, 13.722], [4.796, 7.842, 13.263], [8.364, 6.128, 15.267], [4.672, 1.603, 14.798], [9.576, 0.555, 14.778], [3.252, 5.503, 13.0], [10.358, 6.759, 16.607], [4.121, 0.147, 17.306]]}, "structure_after_r2SCAN": {"cell_angstrom": [10.5, 10.5, 30.0], "elements": "O O Si O Si Si Si O O O O Si O O O O O O O Si O Si O Si O Si Si O O Si O Si O O O O O Si O O Si O Si Si O O Si O O O O Si Si O O O Si O Si O O O O O O O O Si O Si Si O O O O O Hf O O Hf Hf Hf O O Hf O O O O O Hf O O Hf Hf Hf Hf O O O O O Hf O Hf O O O Hf O O O O O O O Hf Hf Hf Hf Hf O Hf Hf O O O O O O Hf O O Hf O O O Hf O O Hf O O O O O O Pr Sr Sr Pr Sr O O Sr O O Sr O Sr O", "tags": "10101110010010010110101010010010010000111011101000000100111001110110001011212111111121122221121212111121122121122222111111212111111121111221111111111111111111111", "positions_angstrom": [[2.986, 0.887, 12.682], [4.858, 1.587, 7.831], [4.779, 6.63, 9.739], [4.294, 5.002, 6.909], [0.441, 4.387, 11.749], [3.3, 0.647, 14.311], [1.835, 6.532, 13.239], [9.667, 4.363, 6.314], [8.791, 8.791, 8.457], [1.929, 3.833, 11.374], [9.619, 6.216, 7.977], [8.195, 3.984, 6.934], [3.907, 5.468, 10.435], [8.882, 0.385, 5.362], [7.023, 5.058, 6.578], [7.761, 4.882, 11.016], [2.601, 3.229, 6.098], [1.934, 0.967, 15.102], [8.44, 2.372, 10.839], [2.325, 1.642, 6.199], [9.035, 8.67, 14.857], [7.65, 1.052, 6.208], [3.432, 1.298, 10.192], [9.894, 7.629, 8.713], [5.43, 0.89, 11.758], [5.708, 5.776, 7.166], [1.197, 8.036, 6.438], [0.101, 4.34, 16.362], [0.794, 8.129, 8.035], [0.125, 5.529, 6.883], [5.472, 7.549, 10.838], [8.999, 10.402, 8.463], [2.305, 1.253, 7.802], [7.776, 0.012, 11.851], [0.942, 1.291, 5.456], [7.701, 0.554, 7.76], [5.988, 5.991, 8.754], [3.509, 1.893, 8.708], [9.501, 0.242, 9.934], [10.219, 0.71, 12.349], [3.348, 4.536, 11.65], [0.524, 9.231, 5.585], [6.594, 0.587, 12.853], [4.033, 1.643, 11.682], [1.502, 6.412, 14.779], [8.339, 3.732, 8.531], [9.653, 3.108, 16.732], [3.242, 3.494, 8.718], [4.696, 9.592, 7.274], [5.389, 7.23, 6.504], [7.774, 2.646, 6.155], [4.857, 0.524, 6.573], [4.173, 8.086, 7.182], [7.497, 7.133, 13.073], [3.883, 7.493, 8.676], [3.593, 0.827, 5.59], [8.642, 3.831, 10.145], [2.319, 7.943, 12.636], [7.883, 7.618, 14.601], [1.544, 5.079, 7.543], [6.196, 0.616, 5.675], [10.124, 3.629, 12.874], [4.31, 3.238, 11.874], [10.002, 7.62, 10.297], [0.556, 6.672, 5.817], [10.186, 4.307, 10.292], [0.671, 5.929, 12.241], [10.387, 0.167, 5.942], [2.803, 8.039, 6.321], [2.924, 4.26, 7.313], [9.02, 0.939, 11.341], [10.269, 0.291, 7.553], [7.364, 6.159, 20.174], [8.111, 1.027, 21.656], [5.818, 4.524, 22.673], [1.422, 9.733, 18.032], [1.543, 6.27, 23.65], [5.178, 8.58, 17.679], [4.78, 2.775, 21.239], [4.093, 6.85, 18.286], [6.357, 6.027, 16.503], [4.688, 10.079, 19.09], [6.759, 0.591, 16.362], [8.21, 8.074, 21.663], [9.228, 1.022, 23.428], [9.498, 9.401, 19.239], [3.779, 9.632, 14.631], [5.816, 1.023, 22.681], [8.014, 2.771, 23.775], [2.873, 8.022, 23.612], [6.706, 6.276, 22.055], [7.68, 7.131, 17.646], [5.13, 3.016, 17.132], [1.543, 9.767, 23.654], [3.811, 8.029, 21.775], [6.706, 2.773, 22.056], [1.957, 0.88, 17.132], [8.012, 6.266, 23.77], [2.141, 6.29, 18.167], [9.756, 6.364, 19.128], [6.383, 7.848, 15.312], [0.315, 4.275, 20.139], [9.23, 4.522, 23.415], [5.506, 5.383, 18.334], [6.195, 2.422, 15.618], [2.869, 1.02, 23.601], [-0.208, 2.764, 22.712], [2.179, 2.684, 17.904], [6.706, 9.774, 22.058], [8.334, 4.409, 21.696], [2.33, 6.153, 21.724], [8.012, 9.768, 23.781], [-0.209, 6.269, 22.714], [-0.21, 9.768, 22.723], [5.816, 8.024, 22.682], [0.503, 4.517, 24.488], [3.847, 4.562, 21.828], [3.781, 1.036, 21.84], [5.394, 9.722, 15.96], [8.732, 4.657, 19.726], [5.148, 3.281, 19.077], [8.42, 2.89, 15.628], [9.228, 8.022, 23.424], [1.15, 6.194, 19.918], [2.871, 4.524, 23.6], [6.721, 9.372, 19.881], [6.229, 9.905, 13.853], [2.272, 9.818, 21.79], [0.823, 7.955, 20.568], [3.56, 8.246, 19.712], [8.158, 7.943, 19.426], [4.731, 9.822, 21.29], [0.503, 1.022, 24.497], [1.622, 2.716, 19.837], [0.285, 1.287, 19.949], [6.968, 3.379, 19.985], [3.016, 0.875, 19.848], [1.542, 2.769, 23.648], [0.502, 8.016, 24.495], [5.656, 1.282, 19.177], [0.89, 9.819, 19.924], [4.775, 6.29, 21.193], [2.346, 2.76, 21.79], [6.233, 4.456, 15.154], [4.359, 6.462, 16.32], [8.861, 3.39, 18.15], [3.34, 4.242, 19.802], [7.781, 7.185, 10.918], [8.241, 1.019, 19.107], [2.536, 4.578, 16.158], [8.109, 4.36, 13.665], [1.19, 9.556, 11.366], [-0.138, 1.616, 16.807], [7.127, 1.934, 13.593], [4.742, 7.816, 13.267], [8.273, 6.147, 15.25], [4.533, 1.644, 14.681], [9.381, 0.593, 14.758], [3.214, 5.498, 12.965], [10.287, 6.85, 16.56], [3.932, 0.212, 17.164]]}, "notes_on_the_results": {"known_limit": "Where our DFT code holds a lanthanide's 4f shell in the core, it uses pslibrary's PAW files with an added f projector. That projector was set by agreement with VASP, so a repeat in VASP isn't wholly independent. "}, "run_times": ["melt and quench of 2 cells with the learned potential PET-MAD, 64 runs (161 atoms): 2,069 to 5,123 s each on 4 vCPUs (AMD EPYC, Intel Xeon).", "r²SCAN relaxation in our DFT code, 127 runs (161 atoms): 134 to 1,292 s each on 16 vCPUs (AMD EPYC, Intel Xeon).", "HSE06 single point in our DFT code, 4 runs (161 atoms): 418 to 782 s each on 16 vCPUs (AMD EPYC, Intel Xeon)."]}